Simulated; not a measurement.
{"formula": "Mg31NiO32", "space_group": "Pm-3m", "property": "electronic permittivity and Born charges", "method": {"name": "HSE06 perturbation theory, with the ions held, on the structure from r²SCAN+U (U = 2.4 eV on Ni), in its magnetic order", "program": "dft", "known_error": "In our tests of HSE06 on 15 magnetic insulators, beside four in which it gave no value or didn't finish, the electronic permittivity was typically 6% from the measured one, and no crystal's mean error was much over 10%, except in two compounds of Eu, whose values were 20 and 51% too high."}, "notes": ["The indices and the reflectance, at normal incidence, hold well below the gap and above the vibrations, and the polarisability is by Clausius and Mossotti's relation.", "Tensors have x along a and y in the plane of a and b, and a Born tensor is that of the atom at its site's listed position, with a row for each direction of the field. An element's sites are numbered in the structure's order.", "The structure's stability wasn't tested in HSE06.", "The remaining notes are on the crystal's structure and ground state.", "In our tests on oxides of divalent Mn or Ni, the gap in r²SCAN with a U was mostly too narrow, by up to 1.8 eV.", "r²SCAN+U can choose the wrong magnetic order, or give one to a crystal that really has none."], "caution": "Some of these results are doubtful; see the notes after them.", "structure": {"cell": {"a": 8.407}, "sites": [["Mg", "1a", 0, 0, 0], ["Mg", "3c", 0, 0.5, 0.5], ["Mg", "3d", 0.5, 0, 0], ["Mg", "12i", 0, 0.2501, 0.2501], ["Mg", "12j", 0.5, 0.2505, 0.2505], ["Ni", "1b", 0.5, 0.5, 0.5], ["O", "6e", 0.25, 0, 0], ["O", "6f", 0.2488, 0.5, 0.5], ["O", "8g", 0.2502, 0.2502, 0.2502], ["O", "12h", 0.2502, 0.5, 0]], "relaxed_in": "r²SCAN+U (U = 2.4 eV on Ni)", "starting_structure": "a guess, made by putting other elements into another crystal's structure, and relaxing or resizing it with learned potentials"}, "values": {"electronic_permittivity": 3.03, "refractive_index": 1.74, "principal_refractive_indices": [1.739, 1.739, 1.739], "birefringence": 0.0, "reflectance_below_the_gap": 0.073, "electronic_polarisability_Å3_per_formula_unit": 57.2, "electronic_permittivity_tensor": [[3.03, 0, 0], [0, 3.03, 0], [0, 0, 3.03]], "born_charges_e": [{"site": "Mg1", "mean": 2.0}, {"site": "Mg2", "mean": 2.06, "tensor": [[2.19, 0, 0], [0, 1.99, 0], [0, 0, 1.99]]}, {"site": "Mg3", "mean": 1.99, "tensor": [[1.99, 0, 0], [0, 2.0, 0], [0, 0, 2.0]]}, {"site": "Mg4", "mean": 2.0, "tensor": [[2.01, 0, 0], [0, 1.99, 0], [0, 0, 1.99]]}, {"site": "Mg5", "mean": 1.99, "tensor": [[1.98, 0, 0], [0, 2.0, 0.08], [0, 0.08, 2.0]]}, {"site": "Ni", "mean": 1.82}, {"site": "O1", "mean": -2.0, "tensor": [[-1.99, 0, 0], [0, -2.0, 0], [0, 0, -2.0]]}, {"site": "O2", "mean": -1.98, "tensor": [[-2.24, 0, 0], [0, -1.84, 0], [0, 0, -1.84]]}, {"site": "O3", "mean": -1.99, "tensor": [[-1.99, -0.02, -0.02], [-0.02, -1.99, -0.02], [-0.02, -0.02, -1.99]]}, {"site": "O4", "mean": -2.01, "tensor": [[-1.99, 0, 0], [0, -1.98, 0], [0, 0, -2.04]]}]}, "ground_state": {"method": "r²SCAN+U", "program": "dft", "energy_above_hull_meV_per_atom": 1, "magnetic_order": "ferromagnetic", "kind_of_order_is_decided_in_this_method": false}, "notes_on_the_results": {"notes": ["The field's k-mesh was a little too coarse. So HSE06's response is corrected by half of the change that PBEsol+U shows from that mesh to a converged one, since HSE06's electronic permittivity changed by about that share in our tests. Uncorrected, the mean electronic permittivity is 3.00.", "The remaining notes are on the crystal's structure and ground state.", "The magnetic order is undecided, since the lowest states are too close to rank with confidence. The spins lie 8.4 Å or more apart and hardly couple, so they would be paramagnetic at all but the lowest temperatures."]}, "run_times": {"this_property": ["HSE06 single point (64 atoms, 4 k-points, spin-polarised): 32 s on 16 vCPUs (AMD EPYC).", "HSE06 DFPT permittivity and Born charges with their ground state (64 atoms, 4 k-points, spin-polarised): 9.8 min on 32 vCPUs (AMD EPYC).", "PBEsol+U single point (64 atoms, 3×3×3 k-mesh, spin-polarised): 28 s on 4 vCPUs (AMD EPYC).", "PBEsol+U single point (64 atoms, 5×5×5 k-mesh, spin-polarised): 21 s on 16 vCPUs (AMD EPYC).", "PBEsol+U single point with band energies, 2 runs (64 atoms, 5×5×5 k-mesh, spin-polarised): 55 s (bands at 21 k-points) and 72 s (bands at 26 k-points) on 16 vCPUs (AMD EPYC).", "PBEsol+U DFPT permittivity and Born charges with their ground state, 2 runs (64 atoms, spin-polarised): 1.9 min (4 k-points) and 6.4 min (3×3×3 k-mesh, 4×4×4 k-mesh for the field's response in a reduced basis) on 16 vCPUs (AMD EPYC).", "Together these used 8.3 vCPU-hours."]}}